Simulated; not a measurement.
{"formula": "CsNa8B21O36", "space_group": "I-4", "property": "point defect", "of": {"defect": "Mg on Na's site", "site": ["Na", "8g", 0.1025, 0.3925, 0.9528]}, "method": {"name": "DD-RSH-CAM supercell at one k-point, with the atoms held where r²SCAN left them after a search in PBEsol, and corrected for its size", "program": "VASP 6.6.1, with our DFT code for the band gap and the permittivities, and pydefect 0.10.1 for the correction", "known_error": "Seventeen donors' levels were 0.19 eV from measured ones on average, but the six deeper than 0.1 eV were 0.4 off and the worst 1.7."}, "notes": ["VASP then ran DD-RSH-CAM on four of the defect's structures and on the perfect cell, with the atoms held. Those are the states that were stable in r²SCAN or might become so, and the hybrid hasn't tested any other charge. The valence-band top is the perfect cell's highest level, moved by r²SCAN's step from its k-point to the true top, and the gap of 9.6 eV is DD-RSH-CAM's by our DFT code. DD-RSH-CAM's share of exact exchange falls from 100% at short range to 43% at long range, which is the inverse of the crystal's electronic permittivity, and is half way between at 0.3 Å.", "This Mg has its usual valence at a charge of +1, so at −1 the last electrons may be trapped on the host's atoms beside it, or lie in its own 3s shell. Only the nearest neighbours are listed, so longer bonds may be left out.", "In our tests on nine oxides of Zn, Cd or main-group metals, DD-RSH-CAM's gap was always wider than the measured one, by 0.7 eV on average. So this gap may be too wide, and levels may lie nearer one edge or both than is given.", "The remaining notes are on the crystal's structure and ground state.", "The gap in r²SCAN is typically 20 to 30% too narrow, by our tests."], "caution": "Some of these results are doubtful; see the notes after them.", "values": {"host_band_gap_eV": 9.65, "stable_charges": [1, -1], "further_charges_may_be_stable": true, "transition_levels": [{"charges": "+1/-1", "above_valence_band_eV": 8.43, "below_conduction_band_eV": 1.21}]}, "structure": {"cell": {"a": 15.045, "c": 6.599}, "sites": [["Cs", "2a", 0, 0, 0], ["Na", "8g", 0.1025, 0.3925, 0.9528], ["Na", "8g", 0.1734, 0.2119, 0.262], ["B", "2c", 0, 0.5, 0.25], ["B", "8g", 0.0177, 0.7851, 0.4811], ["B", "8g", 0.0463, 0.7374, 0.8413], ["B", "8g", 0.0878, 0.6135, 0.0722], ["B", "8g", 0.1044, 0.2131, 0.7226], ["B", "8g", 0.1182, 0.7688, 0.1728], ["O", "8g", 0.0258, 0.4225, 0.3735], ["O", "8g", 0.0414, 0.8021, 0.2892], ["O", "8g", 0.0501, 0.2436, 0.8709], ["O", "8g", 0.0559, 0.6407, 0.8878], ["O", "8g", 0.0708, 0.1952, 0.5305], ["O", "8g", 0.0722, 0.7503, 0.626], ["O", "8g", 0.1034, 0.7909, 0.9629], ["O", "8g", 0.1286, 0.6708, 0.2031], ["O", "8g", 0.193, 0.2024, 0.7541]], "relaxed_in": "r²SCAN", "starting_structure": "a calculated one from the Open Quantum Materials Database"}, "ground_state": {"method": "r²SCAN", "program": "our DFT code", "energy_above_hull_meV_per_atom": 0, "magnetic_order": "none"}, "notes_on_the_results": {"notes": ["Charges from +1 to −1 were calculated, in a supercell of 132 atoms whose images lie 11.1 Å apart. There, at one mean-value k-point, away from Γ, VASP relaxed 13 defect structures with PBEsol, and then, with r²SCAN, the best at each charge that the defect held. A relaxation stops, often at its first step in the second functional, once it is predicted to gain under 4 meV more in the first or 8 meV in the second, and that gain is counted. One that runs out of steps may have up to 50 meV left. The size correction (after Kumagai and Oba) uses a static permittivity of 7.7 to 8.4 by axis. Of two sites it is on the one that is lowest at a charge of +1, by 0.06 eV in PBEsol. Its other charges were started only there, and on another site its levels may differ.", "As the Fermi level rises through the gap, the defect's charge goes from +1 to −1. (+1/−1) lies 8.43 eV above the valence-band top and 1.21 eV below the conduction-band bottom. It takes more than one electron at once (negative U), and there the charge 0 lies 0.12 eV higher.", "Counting from the valence-band top, the study from r²SCAN's energies, in HSE06's gap of 6.6 eV, has (+1/0) at 5.08 eV. That puts (+1/0) 1.47 eV below HSE06's conduction-band bottom. That study's energy at a charge of 0 isn't plain r²SCAN's, whose self-interaction tends to spread a carrier. The trapped electron's energy is taken from its orbital, as calculated in the same structure without that carrier.", "At a charge of +1, it has 6 O at 2.08 to 2.41 Å, where Na had 6 O at 2.34 to 2.51 Å. At a charge of −1, it has 4 O at 2.13 to 2.50 Å and 1 B at 2.40 Å, where Na had 6 O at 2.34 to 2.51 Å (of which 2 O are now 2.90 to 3.06 Å away), and lies 0.6 Å off the site, and one Na atom has moved 0.7 Å towards the defect's site.", "At a charge of −1, DD-RSH-CAM leaves a force of 0.8 eV/Å, net of any in the perfect cell, on an atom, so that state might gain up to some tenths of an eV by relaxing. With self-interaction taken out, the study in r²SCAN traps an electron 1.47 eV from the conduction-band bottom, at a charge of 0. Methods can differ by half an eV or more on such a carrier, even on one structure.", "No starting structure put a second electron into the first one's distortion, so a state with two may lie lower than any here, which would deepen its level or add one."]}, "run_times": {"this_property": ["Our DFT code, r²SCAN DFPT permittivity and Born charges with their ground state (66 atoms, 24 k-points, further k-points of its own for the field's response): 57 s on 16 vCPUs (Intel Xeon).", "Our DFT code, RPA@r²SCAN dielectric matrix at one q-point with its ground state (66 atoms, 3 k-points, 3,115 empty bands, 100 eV screening cutoff): 12 min on 16 vCPUs (Intel Xeon).", "Our DFT code, DD-RSH-CAM single point (66 atoms, 3×3×3 k-mesh): 7.4 min on 32 vCPUs (Intel Xeon).", "Our DFT code, r²SCAN single point (66 atoms, 24 k-points): 8 s on 16 vCPUs (AMD EPYC).", "Our DFT code, HSE06 single point (66 atoms, 3×3×3 k-mesh): 4.5 min on 32 vCPUs (Intel Xeon).", "Our DFT code, r²SCAN single point with band energies (66 atoms, 24 k-points, bands at 4 k-points): 14 s on 16 vCPUs (AMD EPYC).", "Our DFT code, r²SCAN DFPT Γ-point phonons, permittivity and Born charges with their ground state (66 atoms, 24 k-points): 1.9 h on 16 vCPUs (AMD EPYC).", "pydefect, finite-size charge corrections, 20 runs: 2 to 6 s each on 4 vCPUs, summing to 65 s.", "Its runs, timed or not, include those on the perfect crystal, and the semilocal search for the defect's structures."]}}